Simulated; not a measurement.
{"formula": "Na2Cr2TiSe6", "space_group": "C2/m", "property": "band gap", "method": {"name": "HSE06, without phonons or spin–orbit coupling", "program": "dft", "known_error": "In our tests on 44 magnetic insulators of 3d metals, HSE06 missed the measured gap, mostly an edge of absorption, by 0.7 eV on average, and was usually too wide."}, "notes": ["The least direct gap is taken within one spin.", "HSE06 can open a false gap in a magnetic chalcogenide, pnictide or intermetallic compound of V, Cr, Fe, Co or Ni that is really a metal, or make a real gap far too wide: in one of our tests three times the measured one.", "Coordinates of k are in the reciprocal axes of the conventional cell.", "The remaining notes are on the crystal's structure and ground state.", "r²SCAN can choose the wrong magnetic order, or give one to a crystal that really has none."], "caution": "The crystal's structure or ground state is in some doubt; see the notes after the results.", "values": {"band_gap_eV": 1.15, "gap_type": "between opposite spins", "valence_top_at": "Γ", "conduction_bottom_at": "zone-boundary point k = (0, 1, 0)", "least_direct_gap_eV": 1.32, "least_direct_gap_at": "Γ"}, "structure": {"cell": {"a": 6.373, "b": 11.029, "c": 7.314, "beta": 106.87}, "sites": [["Na", "4g", 0, 0.1657, 0], ["Cr", "4h", 0, 0.3322, 0.5], ["Ti", "2c", 0, 0, 0.5], ["Se", "4i", 0.2682, 0, 0.2962], ["Se", "8j", 0.2365, 0.1674, 0.7043]], "relaxed_in": "r²SCAN", "starting_structure": "a calculated one from the Alexandria database"}, "ground_state": {"method": "r²SCAN", "program": "dft", "energy_above_hull_meV_per_atom": 3, "band_gap_eV": 0.66, "magnetic_order": "ferromagnetic", "kind_of_order_is_decided_in_this_method": false}, "notes_on_the_results": {"notes": ["The valence top is in the majority spin, and the conduction bottom in the other.", "The remaining notes are on the crystal's structure and ground state.", "The magnetic order is undecided, since the lowest states are too close to rank with confidence."]}, "run_times": {"this_property": ["HSE06 single point with band energies (11 atoms, 30 k-points, bands at 5 k-points, spin-polarised): 33 s on 16 vCPUs (Intel Xeon).", "PBEsol+U single point (11 atoms, 12 k-points, spin-polarised): 5 s on 4 vCPUs (Intel Xeon).", "HSE06 single point (11 atoms, 30 k-points, spin-polarised): 17 s on 16 vCPUs (AMD EPYC).", "Together these used 14 vCPU-minutes."]}}